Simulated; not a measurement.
{"formula": "GdCrF6", "space_group": "R-3", "property": "orbital make-up of the electronic states", "method": {"name": "r²SCAN+U (U = 1 eV on Cr), with Löwdin's projections of the states", "program": "our DFT code", "known_error": "In our tests on eleven compounds of Cr to Ni, VASP's U, which acts on other orbitals than our DFT code's, gave the d states 1 to 9 points more of the valence edge, in one made the lowest empty state another band's, and moved the d states' centre up by up to 0.4 eV and the anion's p down by up to 0.6 in the five where those were compared, while another choice of orbitals often changes a share by 10 to 60% of itself."}, "notes": ["Our DFT code projects the states on free atoms' orbitals, made orthogonal by Löwdin's method, and our own script averages over energy, so counts and shares are approximate.", "A shell's centre is the mean energy of the middle 80% of its filled states, over all its element's atoms, and its marks are the means around their 10% and 90% points. Its count includes its share of the bonds, so a formally empty shell has one too.", "What a shell has below the lowest energy that is counted, as in the 2s bands of N, O and F, is left out, so its count can be short.", "r²SCAN puts Gd's filled 4f states about 3 eV too high, and its empty ones too low.", "Energies are from the valence-band top, and states are counted down to −12 eV. A shell may have gaps between its marks, so its centre is a mean and needn't be a level. Weight in a distant band can pull a mark far out, and the centre too.", "The U lowers the filled states of the shell that it acts on and raises the empty ones, so these figures depend on its size.", "The shares of the highest filled and the lowest empty state are means over any states that are degenerate with them. Those within 0.3 eV can differ, since a flatter band nearby can outweigh that state.", "The rest of the states lies in shells that aren't named, such as most elements' outer s, or in no orbital, as between the atoms. Most metals' empty p shells aren't projected on, so their neighbours' counts and shares take in part of that weight.", "The d shell of Gd is wide enough to take in part of the neighbours' states, so its weight in the filled states can be too high.", "These states are calculated without spin–orbit coupling, which would split Gd 4f.", "The remaining notes are on the crystal's structure and ground state.", "In our tests on five chlorides and bromides, the gap in r²SCAN with a U was up to 1.5 eV too narrow. We have tested no fluoride, whose gap may be several eV too narrow.", "r²SCAN+U can choose the wrong magnetic order, or give one to a crystal that really has none."], "caution": "The crystal's structure or ground state is in some doubt; see the notes after the results.", "values": {"filled_shells": {"Gd 5d": {"electrons_per_atom": 0.9, "centre_eV": -4.1, "lower_mark_eV": -5.2, "upper_mark_eV": -2.5}, "Gd 4f": {"electrons_per_atom": 7.1, "centre_eV": -2.48, "lower_mark_eV": -3.4, "upper_mark_eV": -2.0}, "Cr 3d": {"electrons_per_atom": 3.8, "centre_eV": -1.96, "lower_mark_eV": -4.9, "upper_mark_eV": 0.0}, "F 2p": {"electrons_per_atom": 5.6, "centre_eV": -3.52, "lower_mark_eV": -4.9, "upper_mark_eV": -2.3}}, "shares_within_0.3_eV_of_the_valence_band_top_percent": {"Cr 3d": 70, "F 2p": 25, "Gd 5d": 1, "the rest": 3}, "shares_within_0.3_eV_of_the_conduction_band_bottom_percent": {"Cr 3d": 61, "Gd 4f": 18, "F 2p": 13, "Gd 5d": 2, "the rest": 7}, "shares_of_the_highest_filled_state_percent": {"Cr 3d": 68, "F 2p": 29, "Gd 5d": 1, "the rest": 2}, "shares_of_the_lowest_empty_state_percent": {"Cr 3d": 72, "F 2p": 13, "Gd 5d": 6, "the rest": 9}, "other_spins_edge_below_the_valence_band_top_eV": 1.88, "other_spins_edge_above_the_conduction_band_bottom_eV": 0.84, "top_and_bottom_have_opposite_spins": false}, "structure": {"cell": {"a": 5.403, "c": 14.439}, "sites": [["Gd", "3a", 0, 0, 0], ["Cr", "3b", 0, 0, 0.5], ["F", "18f", 0.0298, 0.3988, 0.2437]], "relaxed_in": "r²SCAN+U (U = 1 eV on Cr)", "starting_structure": "a calculated one, made by putting other elements into a structure from the Materials Project or the Crystallography Open Database and relaxing it with the learned potential PET-OMat"}, "ground_state": {"method": "r²SCAN+U", "program": "our DFT code", "energy_above_hull_meV_per_atom": 60, "magnetic_order": "ferrimagnetic"}, "notes_on_the_results": {"notes": ["The remaining notes are on the crystal's structure and ground state.", "The crystal's relaxation moved far from the starting structure."]}, "run_times": {"this_property": ["Our DFT code, r²SCAN+U single point with density of states (8 atoms, 6×6×6 k-mesh, 13×13×13 k-mesh for the density of states, spin-polarised): 30 s on 16 vCPUs (Intel Xeon)."]}}